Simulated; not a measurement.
{"formula": "NaV(HPO4)2", "space_group": "C2/c", "property": "Bader charges", "method": {"name": "r²SCAN+U (U = 1 eV on V), with Bader's analysis of the density", "program": "our DFT code", "known_error": "In our tests on over 100 crystals, our DFT code's and VASP's mean charges of an element differed by 0.01 e in the median, and by about 0.3 e at most, in perchlorates, where our DFT code's match a calculation with all the electrons."}, "notes": ["Sites are numbered by element in the order of the structure's list, and are given only where an element's atoms differ by 0.05 e or more.", "A Bader charge is not an oxidation state: in a salt it's usually smaller, and in an alloy it also counts how the atoms share the space.", "Our own script averages the atoms' charges, and gives any maximum of the density on a bond between two like atoms of a non-metal or metalloid to those atoms.", "The remaining notes are on the crystal's structure and ground state.", "In our tests on oxides, the gap in r²SCAN with a U missed measured ones by 0.5 eV on average, and was about as often too wide as too narrow.", "r²SCAN+U can choose the wrong magnetic order, or give one to a crystal that really has none."], "structure": {"cell": {"a": 7.909, "b": 9.804, "c": 8.562, "beta": 107.93}, "sites": [["Na", "4c", 0.25, 0.25, 0], ["V", "4e", 0, 0.1465, 0.25], ["H", "8f", 0.1889, 0.4824, 0.5514], ["P", "8f", 0.2209, 0.0993, 0.6428], ["O", "8f", 0.0606, 0.1475, 0.5049], ["O", "8f", 0.1467, 0.4811, 0.4293], ["O", "8f", 0.1752, 0.0008, 0.7637], ["O", "8f", 0.1815, 0.2829, 0.2491]], "relaxed_in": "r²SCAN+U (U = 1 eV on V)", "starting_structure": "a calculated one from the Open Quantum Materials Database"}, "values": {"mean_charges_e": {"Na": 0.92, "V": 2.06, "H": 0.66, "P": 3.88, "O": -1.51}, "charges_of_unlike_sites_e": {"O1": -1.54, "O2": -1.47, "O3": -1.51, "O4": -1.52}, "mean_basin_volumes_Å3": {"Na": 9.8, "V": 7.9, "H": 1.4, "P": 2.8, "O": 15.9}}, "ground_state": {"method": "r²SCAN+U", "program": "our DFT code", "energy_above_hull_meV_per_atom": 3, "magnetic_order": "antiferromagnetic"}, "notes_on_the_results": {"notes": ["The basins leave out 3% of the cell, where the density is under 0.001 electrons per bohr³."]}, "run_times": {"this_property": ["Our DFT code, r²SCAN+U single point with Bader charges (56 atoms, 64 k-points, spin-polarised): 1.9 min on 16 vCPUs (Intel Xeon)."]}}